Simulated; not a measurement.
{"formula": "IrB", "space_group": "P-6m2", "property": "plasma frequency and Fermi velocity", "method": {"name": "r²SCAN", "program": "The DFT code and BoltzTraP2 26.3.1", "known_error": "In our tests on 28 metals, its plasma frequencies missed the measured ones by 13% in the median and were mostly too high, most of all in the magnets Fe and FeSn, at 1.7 and 2.6 times the measured."}, "notes": ["BoltzTraP2 interpolated the bands from 676 irreducible k-points. The sums over the Fermi surface are at 300 K, without spin–orbit coupling. The plasma frequency is Drude's, unscreened. All electrons are taken to have one mean free path λ, which isn't calculated. Correlations that make electrons heavier are left out."], "values": {"plasma_frequency_eV": 5.23, "rms_fermi_velocity_1e5_m_per_s": 5.25, "resistivity_times_mean_free_path_1e-16_ohm_m2": 11.0, "lowest_plasma_frequency_eV": 4.07, "highest_plasma_frequency_eV": 5.72, "resistivity_times_mean_free_path_along_best_axis_1e-16_ohm_m2": 8.94, "resistivity_times_mean_free_path_along_worst_axis_1e-16_ohm_m2": 20.0}, "structure": {"cell": {"a": 3.034, "c": 2.699}, "sites": [["Ir", "1a", 0, 0, 0], ["B", "1d", "1/3", "2/3", 0.5]], "relaxed_in": "r²SCAN", "starting_structure": "a calculated one from the Materials Project"}, "ground_state": {"method": "r²SCAN", "program": "dft", "energy_above_hull_meV_per_atom": 46, "magnetic_order": "none"}, "notes_on_the_results": {"notes": ["The plasma frequency is 5.72 eV in the ab plane and 4.07 along c, with a root mean square of 5.23. On their own k-mesh, these sums have 0.41 states per eV and atom at the Fermi level.", "The resistivity times λ is 8.94 × 10⁻¹⁶ Ω m² in the ab plane and 20.0 along c, with a harmonic mean of 11.0.", "The remaining notes are on the crystal's structure and ground state.", "The crystal lies 46 meV per atom above another structure of this formula, one built by analogy with a form of CoB, in space group Cmcm."]}, "run_times": {"this_property": ["r²SCAN single point with band energies, 3 runs (2 atoms, 2,535 k-points): from 8 s (bands at 676 k-points) to 9 s (bands at 320 k-points) on 4 vCPUs (AMD EPYC), summing to 26 s.", "BoltzTraP2, band interpolation and Boltzmann transport, 2 runs (2 atoms, 2 bands): 8 s (243 irreducible k-points) and 9 s (676 irreducible k-points) on 4 vCPUs (AMD EPYC).", "Together these used 2.9 vCPU-minutes."]}}